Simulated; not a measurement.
{"formula": "Ba6PdAu", "space_group": "P-31c", "property": "relaxed structure and formation energy", "method": {"name": "r²SCAN", "program": "dft", "known_error": "On alloys and other crystals with few anions or none in our tests, it missed measured formation enthalpies by 0.05 eV per atom and volumes by 1.5% on average. Its competing phases and elements may have used any of our builds. Put on one zero, their energies agreed within 0.13 meV per atom in nine of ten, but about one magnetic run in fifty ended in another state."}, "notes": ["A learned potential took the relaxation's first steps, and DFT finished it. No distortion of lower symmetry was looked for, except any that an order of spins or orbitals brings, so the crystal may be unstable against one.", "The values with spin–orbit coupling rest on a further run, with no atom moved and the spins started along c. All the others leave it out.", "The hull is built from a list of measured and predicted phases of these elements, in the same method. Most of those were relaxed by a learned potential and then loosely by DFT, which in a few left the potential's cell as it was.", "In our tests the cohesive energies of 22 transition metals missed by 0.4 eV per atom on average, and a compound carries its elements' errors in proportion.", "The states at the Fermi level are averaged over about 0.1 eV.", "The formation energy is relative to bcc Ba, fcc Pd (ferromagnetic in r²SCAN, unlike the real metal; the moments lower that metal by about 10 meV per Pd atom) and fcc Au.", "r²SCAN can give a metal moments that are too large, or that the real one lacks, and can choose the wrong order."], "caution": "Some of these results are doubtful; see the notes after them.", "values": {"formation_energy_eV_per_atom": -0.391, "energy_above_hull_meV_per_atom": 3, "cohesive_energy_eV_per_atom": 2.86, "band_gap_eV": 0.0, "states_at_fermi_level_per_eV_per_atom": 0.69, "unenhanced_sommerfeld_coefficient_mJ_per_K2_per_mol_of_atoms": 1.62, "density_g_per_cm3": 4.46, "volume_Å3_per_atom": 52.44, "magnetic_order": "ferromagnetic", "kind_of_order_is_decided_in_this_method": false, "net_moment_μB_per_formula_unit": 0.44, "formation_energy_with_spin_orbit_eV_per_atom": -0.388, "band_gap_with_spin_orbit_eV": 0.0, "dimensions_of_bonding": 3, "is_polar": false, "nearest_neighbours_Å": {"Ba–Pd": 3.19, "Ba–Au": 3.29}, "neighbours": {"Ba": "1 Pd at 3.19 Å and 1 Au at 3.29 Å (Pd–Ba–Au 134°)", "Pd": "6 Ba at 3.19 Å [octahedron]", "Au": "6 Ba at 3.29 Å [octahedron]"}, "lowest_mixture_of_other_formulas": [{"formula": "Ba3Au", "space_group": "P6_322", "share_of_atoms": 0.5, "formation_energy_eV_per_atom": -0.436, "structure_is_from": "our own calculations"}, {"formula": "Ba10Pd3", "space_group": "C2", "share_of_atoms": 0.406, "formation_energy_eV_per_atom": -0.328, "structure_is_from": "our own calculations"}, {"formula": "Ba2Pd", "space_group": "R3m", "share_of_atoms": 0.094, "formation_energy_eV_per_atom": -0.452, "structure_is_from": "OQMD"}], "energy_above_that_mixture_meV_per_atom": 3}, "structure": {"cell": {"a": 7.972, "c": 15.245}, "sites": [["Ba", "12i", 0.0054, 0.3276, 0.1226], ["Pd", "2b", 0, 0, 0], ["Au", "2c", "1/3", "2/3", 0.25]], "relaxed_in": "r²SCAN", "before_relaxation": {"source": "a calculated one from the Alexandria database", "space_group": "P-31c", "cell": {"a": 7.973, "c": 15.266}, "sites": [["Ba", "12i", 0.0023, 0.3271, 0.1228], ["Pd", "2b", 0, 0, 0], ["Au", "2c", "1/3", "2/3", 0.25]]}}, "notes_on_the_results": {"notes": ["Another structure of this formula, one from OQMD in space group R-3, lies 3 meV per atom above the crystal, which counts as a tie, and has nearly the same volume.", "The magnetic order is undecided, since no order with opposed spins was tried.", "Its states at the Fermi level have no value with spin–orbit coupling, since the ground state and the further runs with it and without it don't all have the same net moment, which may or may not be the coupling's doing."]}, "run_times": {"relaxation_and_ground_state": ["The learned potential PET-MAD, first guess at the structure, which DFT may not use (16 atoms): 20 s on 4 vCPUs (AMD EPYC).", "r²SCAN single point, 2 runs (16 atoms): 25 s (48 k-points, light settings) and 1.8 min (18 k-points, spin-polarised) on 4 vCPUs (Intel Xeon).", "r²SCAN single point, 2 runs (16 atoms, 48 k-points, spin-polarised, light settings): 12 to 13 s each on 16 vCPUs (AMD EPYC).", "r²SCAN relaxation, 4 runs (16 atoms): from 13 s (150 k-points, 2 steps) to 64 s (150 k-points, spin-polarised, 2 steps) on 16 vCPUs, summing to 2.4 min.", "r²SCAN single point with band energies (16 atoms, 150 k-points, bands at 54 k-points, spin-polarised): 64 s on 16 vCPUs (AMD EPYC).", "r²SCAN single point with density of states (16 atoms, 32 k-points, 256-point k-mesh for the density of states, spin-polarised): 34 s on 16 vCPUs (AMD EPYC).", "r²SCAN+SOC single point with density of states (16 atoms, 32 k-points, 256-point k-mesh for the density of states): 96 s on 16 vCPUs (AMD EPYC).", "Together these used 1.8 vCPU-hours."]}}